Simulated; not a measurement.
{"formula": "Zr3Pd2PtAl3", "space_group": "P-62m", "property": "relaxed structure and formation energy", "method": {"name": "r²SCAN", "program": "dft", "known_error": "On alloys and other crystals with few anions or none in our tests, it missed measured formation enthalpies by 0.05 eV per atom and volumes by 1.5% on average. Its competing phases and elements may have used any of our builds. Put on one zero, their energies agreed within 0.13 meV per atom in nine of ten, but about one magnetic run in fifty ended in another state."}, "notes": ["DFT took every step of the relaxation. No distortion of lower symmetry was looked for, except any that an order of spins or orbitals brings, so the crystal may be unstable against one.", "The values with spin–orbit coupling rest on a further run, with no atom moved. All the others leave it out.", "The hull is built from a list of measured and predicted phases of these elements, in the same method. Most of those were relaxed by a learned potential and then loosely by DFT, which in a few left the potential's cell as it was.", "In our tests the cohesive energies of 22 transition metals missed by 0.4 eV per atom on average, and a compound carries its elements' errors in proportion.", "The states at the Fermi level are averaged over about 0.1 eV.", "The formation energy is relative to ω-Zr (lower in r²SCAN than its usual form), fcc Pd (ferromagnetic in r²SCAN, unlike the real metal; the moments lower that metal by about 10 meV per Pd atom), fcc Pt and fcc Al.", "Our list of phases has no other structure of this formula, so none was compared."], "values": {"formation_energy_eV_per_atom": -0.899, "energy_above_hull_meV_per_atom": 15, "cohesive_energy_eV_per_atom": 5.54, "band_gap_eV": 0.0, "states_at_fermi_level_per_eV_per_atom": 0.3, "unenhanced_sommerfeld_coefficient_mJ_per_K2_per_mol_of_atoms": 0.71, "density_g_per_cm3": 7.93, "volume_Å3_per_atom": 17.75, "magnetic_order": "none", "formation_energy_with_spin_orbit_eV_per_atom": -0.899, "band_gap_with_spin_orbit_eV": 0.0, "states_at_fermi_level_with_spin_orbit_per_eV_per_atom": 0.3, "dimensions_of_bonding": 3, "is_polar": false, "nearest_neighbours_Å": {"Pt–Al": 2.57, "Pd–Al": 2.7, "Zr–Pd": 2.83}, "neighbours": {"Zr": "4 Pd at 2.83 Å, 1 Pt at 2.87 Å, 6 Al (2 at 3.04 and 4 at 3.10 Å) and 2 Zr at 3.62 Å", "Pd": "3 Al at 2.70 Å and 6 Zr at 2.83 Å", "Pt": "6 Al at 2.57 Å and 3 Zr at 2.87 Å", "Al": "2 Pt at 2.57 Å, 2 Pd at 2.70 Å, 6 Zr (2 at 3.04 and 4 at 3.10 Å) and 2 Al at 3.16 Å"}, "shortest_distances_of_other_pairs_Å": {"Pd–Pd": 3.62, "Pt–Pt": 3.62}, "lowest_mixture_of_other_formulas": [{"formula": "ZrPdAl", "space_group": "P-62c", "share_of_atoms": 0.5, "formation_energy_eV_per_atom": -0.801, "structure_is_by_analogy": true}, {"formula": "Zr3PdPt2Al3", "space_group": "P-62m", "share_of_atoms": 0.5, "formation_energy_eV_per_atom": -1.028, "structure_is_from": "OQMD"}], "energy_above_that_mixture_meV_per_atom": 15}, "structure": {"cell": {"a": 7.137, "c": 3.621}, "sites": [["Zr", "3f", 0.4016, 0, 0], ["Pd", "2d", "1/3", "2/3", 0.5], ["Pt", "1a", 0, 0, 0], ["Al", "3g", 0.7441, 0, 0.5]], "relaxed_in": "r²SCAN", "before_relaxation": {"source": "a calculated one from the Open Quantum Materials Database", "space_group": "P-62m", "cell": {"a": 7.152, "c": 3.646}, "sites": [["Zr", "3f", 0.4015, 0, 0], ["Pd", "2d", "1/3", "2/3", 0.5], ["Pt", "1a", 0, 0, 0], ["Al", "3g", 0.7425, 0, 0.5]]}}, "notes_on_the_results": {"notes": ["No lower state came from starting with parallel or opposed spins."]}, "run_times": {"relaxation_and_ground_state": ["The learned potential PET-MAD, first guess at the structure, which DFT may not use (9 atoms): 10 s on 4 vCPUs (Intel Xeon).", "r²SCAN single point, 20 runs: from 8 s (9 atoms, 225 k-points, light settings) to 29 s (18 atoms, 5×5×5 k-mesh, spin-polarised, light settings) on 4 vCPUs (AMD EPYC), summing to 5.3 min.", "r²SCAN single point, 6 runs (18 atoms, spin-polarised, light settings): from 19 s to 25 s (both of those: 180 k-points) on 16 vCPUs (AMD EPYC), summing to 2.1 min.", "r²SCAN relaxation, 3 runs (9 atoms): from 15 s (128 k-points, 5 steps) to 35 s (270 k-points, 8 steps) on 4 vCPUs (AMD EPYC), summing to 75 s.", "r²SCAN single point with band energies (9 atoms, 396 k-points, bands at 132 k-points): 12 s on 16 vCPUs (AMD EPYC).", "r²SCAN single point with density of states (9 atoms, 128 k-points, 1,024-point k-mesh for the density of states): 17 s on 4 vCPUs (AMD EPYC).", "r²SCAN+SOC single point with density of states (9 atoms, 128 k-points, 1,024-point k-mesh for the density of states): 18 s on 16 vCPUs (AMD EPYC).", "Together these used 70 vCPU-minutes."]}}